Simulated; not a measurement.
{"film": "amorphous InGaZnO₄", "defect": "an oxygen vacancy", "method": "Plane-wave PAW DFT in VASP 6.6.1, with the potentials In_d, Ga_d_GW, Zn, O and H, at 450 eV, in a periodic amorphous cell of about 72 metal atoms, made self-consistent at the one k-point (¼, ¼, ¼). Each run begins with a rough one in PBEsol, which in a charged cell gives a BRMIX warning, as it starts from neutral atoms. Every run is a single point at a structure that r²SCAN relaxed in our DFT code, in a cell that a learned potential had quenched. A defect's structure is a minimum from a search about one site. It needn't be the lowest there, nor its charge the stable one. The cell has one defect for about 100 O, and a uniform background cancels any charge. Its O are matched to the perfect film's by the least movement, which also names any vacant site, and a distance from the defect is from the nearest of that site and its H. The O K edge is the absorption of X-rays by one O's 1s electron, in the dipole approximation, as the mean of three polarisations. The cell is made self-consistent, without spin, with a whole 1s electron or half of one taken from that O and from the cell, in the meta-GGA r²SCAN or LAK. With that density held, the empty levels are found at four special k-points. A line's energy is its level, plus the cost in total energy of the whole hole in the same functional, plus one constant for each method, which puts crystalline ZnO's highest peak at 537.6 eV, the median of seven published spectra, which span 1.1 eV. Lines are Gaussians, 1 eV wide at half height, and there are no vibrations or excitations of a second electron. Everything is for 528 to 548 eV. The edge is where the cross-section first reaches 0.25 Mb, the mean energy is weighted by it, and a peak is a maximum that stands out by 3% of the highest. An initial-state shift is the depth of r²SCAN's 1s level with no hole, less the mean in the perfect cell. For that, the levels of the half of the atoms that lie furthest from the defect are aligned with the perfect cell's. The O is the hydroxyl's, or at a vacancy the one within 4 Å whose level the vacancy changes most, up or down. It's compared with the O at the same site of the perfect film. A film's spectrum would be the mean over all its O. The initial-state shifts aren't corrected for the charged defect's periodic images or background. In, Ga and Zn count as bonded to O within 2.65, 2.35 and 2.5 Å, and to H within 2.45, 2.2 and 2.25, and H to O within 1.3.", "film's_making": "The film is modelled by 8 cubic, periodic and stoichiometric cells of 168 atoms, with no surface and no hydrogen of their own. A learned potential cooled each from a melt, at 10 K/ps from 1,900 to 700 K, at no pressure. r²SCAN relaxed the cells to zero pressure, though a cube keeps a shear stress of about 1 GPa, and aged them: it put a vacancy (neutral, and +2) or a proton at each O, or a hydride beside each metal atom, relaxed, undid that and relaxed again, and kept any form that was over 0.04 eV lower with no O–O or metal–metal bond. A wider search can still find lower ones. A sputtered or ALD film isn't made so, and its structure may differ.", "known_errors": "At three sites in r²SCAN with a whole hole, a 3×3×3 mesh in place of the four k-points changed the cross-section by 1% on average, and moved the edge and peaks by at most 0.1 eV, though a faint peak can come or go. No larger cell was tried, and no second code has repeated a spectrum.", "lab_check": "Six measured peaks of crystalline β-Ga₂O₃, In₂O₃ and Mg(OH)₂ were compared with our nearest ones. On the scale that we had fixed beforehand, from the highest peaks of ZnO and MgO, r²SCAN's with a whole hole were 1.0 eV off on average, or 30% of the peaks' spacing, which misses our bar of 15%. That matched different peaks of MgO, so after seeing the spectra we set the scale here on ZnO alone. On it the miss is 0.5 eV (15%) with a whole hole in either functional, which is no fresh test. Half a hole does as well on the oxides, but gives no separate first peak in the hydroxide. The heights weren't checked, and we found no measured spectrum of a film like these or of a defect.", "series": "O K edges: oxygen vacancies in amorphous InGaZnO₄", "cell": {"name": "cell 5, site 92", "atoms_with_no_defect": "In24 Ga24 Zn24 O96", "side_Å": 12.84, "film's_density_g/cm³": 5.84}, "charge": "+2", "metals_about_the_vacant_site_in_the_perfect_film": "In3Ga", "atoms_within_4_Å_of_the_defect_or_described_below,_by_their_numbers_in_this_cell,_xyz_in_Å": "the vacant site: 0.00 0.00 0.00; In 12: 0.29 1.50 1.52; Ga 32: 1.29 -1.15 -1.61; In 4: -1.69 -1.30 1.05; O 76: -0.03 -0.10 -2.42; O 105: -1.00 2.24 -0.04; In 23: -1.69 0.99 -1.65; O 165: -1.40 0.51 2.20; O 152: -2.79 0.24 -0.02; O 77: 0.89 -2.63 -0.63; O 135: 0.09 -2.04 2.01; O 117: 2.58 0.15 -1.27; O 154: 2.16 2.17 0.67; O 85: -2.15 -2.38 -0.77; O 142: 1.32 0.32 3.05; Ga 47: 2.48 2.02 -1.20; Zn 58: -2.85 1.72 1.42; O 146: 1.07 2.97 -1.92; Ga 31: 0.27 -1.17 3.62; Zn 53: 1.65 -3.22 1.22", "O": "atom 76", "is": "the most changed O within 4 Å", "neighbours_(and_how_many_O_each_metal_has)": "Ga at 1.87 Å (4 O), Ga at 1.90 Å (4 O), In at 2.13 Å (5 O)", "from_the_defect_Å": 2.42, "in_the_perfect_film": "Ga at 1.83 Å (4 O), Ga at 1.89 Å (4 O), In at 2.16 Å (6 O)", "moved_from_there_Å": 0.22, "initial-state_shift_in_r²SCAN_eV": 1.1, "of_which_the_change_from_the_perfect_film_eV": 0.66, "absorption_in_the_perfect_film": {"cross-section_in_Mb_at_every_0.5_eV_from_528_eV": {"r²SCAN, whole hole": "0.00 0.00 0.00 0.00 0.00 0.00 0.01 0.05 0.13 0.36 0.76 1.00 0.92 0.82 0.83 0.95 0.94 0.78 0.64 0.63 0.74 0.85 0.78 0.62 0.57 0.56 0.52 0.48 0.45 0.43 0.41 0.39 0.34 0.31 0.31 0.31 0.33 0.34 0.32 0.30 0.32", "r²SCAN, half a hole": "0.00 0.00 0.00 0.00 0.00 0.01 0.03 0.08 0.16 0.33 0.61 0.82 0.83 0.77 0.87 1.05 1.09 0.95 0.81 0.81 0.88 0.93 0.88 0.79 0.78 0.76 0.71 0.66 0.62 0.58 0.54 0.47 0.39 0.36 0.37 0.39 0.40 0.37 0.33 0.32 0.37", "LAK, whole hole": "0.00 0.00 0.00 0.00 0.00 0.00 0.01 0.05 0.14 0.38 0.79 0.98 0.90 0.80 0.83 0.95 0.90 0.74 0.62 0.61 0.70 0.81 0.75 0.60 0.54 0.54 0.51 0.45 0.43 0.42 0.40 0.39 0.35 0.31 0.30 0.31 0.32 0.33 0.31 0.30 0.32"}, "peaks_in_eV_(and_Mb)": {"r²SCAN, whole hole": "533.5 (1.00), 535.7 (0.97), 538.6 (0.85), 546.4 (0.34)", "r²SCAN, half a hole": "533.7 (0.85), 535.8 (1.10), 538.5 (0.93), 545.9 (0.40)", "LAK, whole hole": "533.5 (0.98), 535.6 (0.96), 538.6 (0.81)"}, "edge_eV": {"r²SCAN, whole hole": 532.32, "r²SCAN, half a hole": 532.31, "LAK, whole hole": 532.28}, "mean_energy_eV": {"r²SCAN, whole hole": 538.57, "r²SCAN, half a hole": 538.9, "LAK, whole hole": 538.55}}, "absorption_with_the_defect": {"cross-section_in_Mb_at_every_0.5_eV_from_528_eV": {"r²SCAN, whole hole": "0.00 0.00 0.00 0.00 0.00 0.00 0.01 0.05 0.10 0.26 0.67 1.08 1.09 1.05 1.04 1.03 1.13 1.05 0.75 0.56 0.56 0.67 0.68 0.55 0.44 0.39 0.37 0.36 0.37 0.35 0.34 0.33 0.31 0.31 0.30 0.27 0.27 0.30 0.32 0.33 0.32", "r²SCAN, half a hole": "0.00 0.00 0.00 0.00 0.00 0.00 0.03 0.08 0.15 0.28 0.50 0.74 0.83 0.90 1.01 1.26 1.55 1.44 1.03 0.79 0.76 0.81 0.83 0.73 0.63 0.54 0.46 0.47 0.47 0.46 0.45 0.42 0.38 0.36 0.32 0.30 0.31 0.34 0.34 0.33 0.35", "LAK, whole hole": "0.00 0.00 0.00 0.00 0.00 0.00 0.02 0.06 0.10 0.29 0.71 1.06 1.04 1.02 1.02 1.02 1.11 1.02 0.73 0.56 0.55 0.64 0.65 0.53 0.42 0.38 0.36 0.34 0.35 0.34 0.33 0.32 0.31 0.30 0.30 0.27 0.27 0.29 0.32 0.33 0.32"}, "peaks_in_eV_(and_Mb)": {"r²SCAN, whole hole": "533.7 (1.13), 536.1 (1.14), 538.8 (0.70)", "r²SCAN, half a hole": "536.1 (1.58), 538.8 (0.84)", "LAK, whole hole": "533.6 (1.09), 536.1 (1.12), 538.7 (0.66)"}, "edge_eV": {"r²SCAN, whole hole": 532.48, "r²SCAN, half a hole": 532.41, "LAK, whole hole": 532.44}, "mean_energy_eV": {"r²SCAN, whole hole": 538.22, "r²SCAN, half a hole": 538.52, "LAK, whole hole": 538.18}}, "change_from_the_perfect_film_eV": {"edge": {"r²SCAN, whole hole": 0.16, "r²SCAN, half a hole": 0.1, "LAK, whole hole": 0.16}, "mean energy": {"r²SCAN, whole hole": -0.35, "r²SCAN, half a hole": -0.38, "LAK, whole hole": -0.37}}, "run_times": ["r²SCAN ground state, with core levels and field gradients, in VASP, 2 runs (167 to 168 atoms): 502 to 568 s each on 16 vCPUs (AMD EPYC, Intel Xeon).", "r²SCAN single point with a core hole, and its absorption at that density, in VASP, 2 runs (167 to 168 atoms): 1,345 to 1,844 s each on 16 vCPUs (AMD EPYC, Intel Xeon).", "r²SCAN single point with half a core hole, and its absorption at that density, in VASP, 2 runs (167 to 168 atoms): 1,931 to 2,362 s each on 16 vCPUs (Intel Xeon).", "LAK single point with a core hole, and its absorption at that density, in VASP, 2 runs (167 to 168 atoms): 2,420 to 2,820 s each on 16 vCPUs (AMD EPYC, Intel Xeon).", "LAK ground state, with core levels and field gradients, in VASP, 2 runs (167 to 168 atoms): 606 to 887 s each on 16 vCPUs (AMD EPYC, Intel Xeon)."]}